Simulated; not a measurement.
{"material": "amorphous Hf₇₆Sr₂₄ oxynitride with 16% N", "family": "amorphous high-κ oxides", "design": {"base": "Hf", "second": "Sr", "second_percent": 24, "third": null, "third_percent": 0, "fourth": null, "fourth_percent": 0, "nitrogen": 16}, "nominal_atomic_percent": {"Hf": 28.9, "N": 9.92, "O": 52.06, "Sr": 9.13}, "method": "One cell of this glass, which learned potentials quenched from the melt and DFT then relaxed. One cell's values scatter about the glass's. Springs kept the hot anions from pairing. So fast a quench leaves more disorder than a real glass has, and the composition may really crystallise or unmix. VASP then calculated the cells in r²SCAN+rVV10 at one k-point, without spin. A cell counts as relaxed if no force is over 0.15 eV/Å. A learned potential proposes how the ions follow a strain or a field, and directions in which it slides are pinned. That can leave one cell's modulus a fifth too high. The moduli are Voigt's averages, an upper bound. Neighbours are counted within 1.32 times the cation's usual distance to its three nearest anions, and their means are over the cations. The mean bond length averages each kind of bond's median. The formation energy is from the elements' crystals and molecules, whose runs had their own cutoff and k-meshes, with no correction. The electrons' responses are plain r²SCAN's. The spectrum is of independent electrons on a finer mesh, with the empty bands raised by HSE06's shift. Tauc's line is fitted where α is 30,000 to 200,000 per cm, and no gap is given where it ends well below the cells' lowest transitions. The index is at 633 nm, from ε∞ in a finite field, with that spectrum's dispersion.", "check_against_measurements": {"summary": "Against measurements on dense films and bulk glasses of oxides and oxynitrides, this method's mean error, and its root-mean-square error in a change, were: density 1% low and 5% (45 cases); Young's modulus 18% low and 21% (29 cases); index 1% high and 3% (34 cases); dielectric constant κ 3% low and 37% (76 cases); Tauc gap 13% low and 23% (31 cases, and 1 with no value). Over amorphous materials of all sorts, they were 1% high and 2% for 50 bond lengths, and 1% high and 13% for 53 coordination numbers. No formation energy or thermal conductivity was compared.", "properties": {"density": {"bar": "met", "least_change_taken_as_resolved": "12%"}, "Young's modulus": {"bar": "missed, with an error in a change of 21% (23% among films), against a bar of 11% and 64% for predicting no change", "least_change_taken_as_resolved": "26%"}, "refractive index": {"bar": "missed, with an error in a change of 4.1% among films, against a bar of 3.5% and 19% for predicting no change", "least_change_taken_as_resolved": "7%"}, "dielectric constant κ": {"bar": "missed, with an error in a change of 37% (45% among films), against a bar of 15% and 90% for predicting no change", "least_change_taken_as_resolved": "57%"}, "Tauc gap": {"bar": "missed, with an error in a change of 23%, against a bar of 9% and 39% for predicting no change", "least_change_taken_as_resolved": "26%"}, "mean bond length": {"bar": "missed, with an error in a change of 2.7% among films, against a bar of 2% and 22% for predicting no change", "least_change_taken_as_resolved": "4%"}, "mean coordination number": {"bar": "missed, with an error in a change of 13% (15% among films), against a bar of 10% and 69% for predicting no change", "least_change_taken_as_resolved": "17%"}}}, "atoms_in_the_cell": {"Hf": 29, "N": 10, "O": 52, "Sr": 9}, "density_g_per_cm3": 8.599, "youngs_modulus_gpa": 136.669, "mean_coordination": 6.395, "mean_bond_length_angstrom": 2.279, "formation_energy_ev_per_atom": -3.304, "static_dielectric_constant": 18.823, "refractive_index": 2.138, "tauc_gap_ev": 4.092, "bulk_modulus_gpa": 122.555, "shear_modulus_gpa": 51.999, "electronic_dielectric_constant": 4.393, "hse06_gap_between_levels_at_gamma_ev": 4.048, "failures": [], "structure_from_the_learned_potential": {"cubic_cell_side_angstrom": 11.045, "positions_angstrom": {"Hf": [[7.973, 8.196, 6.197], [7.366, 2.762, 8.795], [6.43, 3.862, 1.085], [4.325, 1.607, 10.329], [2.014, 3.753, 1.611], [10.478, 8.484, 3.096], [4.322, 6.072, 0.087], [7.765, 10.139, 3.556], [0.977, 6.177, 10.777], [8.478, 0.078, 7.638], [2.025, 10.91, 2.002], [5.288, 1.693, 6.757], [5.098, 9.241, 8.247], [5.347, 0.921, 2.444], [9.707, 5.062, 3.726], [10.694, 10.564, 5.583], [9.083, 7.639, 0.667], [4.155, 9.342, 11.026], [0.428, 9.372, 10.508], [4.844, 4.475, 3.782], [2.377, 2.222, 4.358], [1.935, 8.475, 7.722], [4.834, 6.756, 5.939], [7.332, 5.07, 6.016], [10.489, 2.67, 6.245], [9.628, 4.061, 0.62], [7.369, 2.013, 4.622], [1.89, 5.772, 5.01], [2.588, 7.641, 2.475]], "N": [[8.813, 9.263, 2.051], [5.115, 5.197, 1.912], [6.117, 5.836, 4.555], [5.343, 2.462, 8.664], [3.895, 8.279, 6.917], [6.618, 6.734, 7.057], [10.301, 0.89, 7.198], [2.695, 4.13, 3.652], [7.407, 1.625, 6.853], [0.609, 1.569, 5.051]], "O": [[5.906, 2.873, 3.059], [0.481, 11.017, 0.642], [0.465, 3.512, 7.711], [1.382, 6.785, 6.685], [3.2, 9.359, 9.245], [6.697, 8.823, 4.784], [8.919, 6.3, 5.584], [4.327, 7.786, 1.353], [5.555, 4.763, 10.375], [5.88, 0.654, 4.654], [0.136, 4.724, 5.169], [9.335, 6.717, 2.676], [2.702, 9.44, 3.188], [8.236, 4.267, 2.134], [5.998, 10.076, 2.325], [2.339, 5.895, 1.285], [3.817, 0.22, 0.953], [0.698, 4.141, 10.988], [7.042, 9.508, 7.606], [6.021, 3.394, 5.555], [8.825, 3.529, 4.914], [8.853, 0.442, 4.786], [7.892, 3.837, 10.532], [1.383, 9.707, 6.203], [1.552, 1.898, 2.305], [2.603, 1.768, 9.422], [9.458, 9.092, 10.37], [2.232, 9.128, 0.696], [9.739, 2.161, 0.498], [9.488, 9.38, 6.98], [0.278, 10.319, 3.42], [9.88, 5.943, 10.578], [2.77, 5.82, 9.835], [5.989, 1.866, 0.642], [0.94, 7.07, 3.682], [8.191, 4.323, 7.787], [5.376, 10.646, 9.998], [4.535, 10.946, 7.198], [0.822, 10.155, 8.812], [3.41, 2.275, 6.099], [3.568, 6.965, 4.128], [7.619, 1.016, 2.706], [3.522, 3.078, 0.566], [10.866, 4.151, 2.399], [5.123, 7.777, 9.923], [0.785, 7.551, 9.299], [0.221, 7.725, 1.065], [7.295, 7.014, 0.497], [9.361, 8.934, 4.653], [8.356, 1.082, 9.352], [3.538, 0.834, 3.471], [3.617, 5.222, 6.128]], "Sr": [[2.094, 0.66, 7.44], [7.203, 6.148, 9.387], [2.974, 4.008, 8.234], [6.383, 7.322, 2.644], [4.202, 9.892, 4.94], [10.484, 5.784, 7.606], [7.797, 10.963, 0.286], [10.228, 1.404, 2.674], [0.129, 1.675, 9.724]]}}, "structure_relaxed_by_dft": {"cubic_cell_side_angstrom": 11.024, "positions_angstrom": {"Hf": [[7.972, 8.175, 6.182], [7.366, 2.753, 8.782], [6.421, 3.854, 1.092], [4.329, 1.59, 10.301], [2.004, 3.756, 1.607], [10.457, 8.467, 3.089], [4.323, 6.063, 0.097], [7.735, 10.118, 3.56], [0.971, 6.172, 10.766], [8.475, 0.062, 7.638], [2.005, 10.885, 1.999], [5.282, 1.694, 6.727], [5.108, 9.218, 8.243], [5.325, 0.922, 2.433], [9.69, 5.06, 3.716], [10.684, 10.548, 5.564], [9.05, 7.626, 0.671], [4.138, 9.322, 11.004], [0.41, 9.352, 10.493], [4.828, 4.451, 3.8], [2.344, 2.219, 4.339], [1.93, 8.467, 7.713], [4.825, 6.739, 5.942], [7.339, 5.049, 5.993], [10.43, 2.669, 6.244], [9.616, 4.062, 0.621], [7.36, 2.008, 4.597], [1.877, 5.759, 5.0], [2.597, 7.621, 2.481]], "N": [[8.799, 9.269, 2.044], [5.099, 5.185, 1.92], [6.11, 5.826, 4.551], [5.346, 2.473, 8.638], [3.892, 8.27, 6.911], [6.623, 6.707, 7.054], [10.303, 0.872, 7.188], [2.67, 4.136, 3.642], [7.412, 1.628, 6.835], [0.573, 1.558, 5.028]], "O": [[5.891, 2.871, 3.035], [0.463, 11.005, 0.632], [0.453, 3.499, 7.702], [1.384, 6.763, 6.69], [3.195, 9.342, 9.22], [6.667, 8.799, 4.79], [8.914, 6.285, 5.544], [4.322, 7.783, 1.357], [5.544, 4.749, 10.358], [5.856, 0.664, 4.647], [0.141, 4.694, 5.169], [9.303, 6.715, 2.659], [2.7, 9.421, 3.185], [8.23, 4.254, 2.149], [5.976, 10.055, 2.334], [2.333, 5.89, 1.287], [3.8, 0.215, 0.946], [0.695, 4.135, 10.955], [7.04, 9.492, 7.575], [6.016, 3.387, 5.524], [8.805, 3.524, 4.894], [8.835, 0.44, 4.768], [7.884, 3.839, 10.511], [1.398, 9.694, 6.176], [1.536, 1.901, 2.298], [2.607, 1.765, 9.397], [9.416, 9.077, 10.339], [2.214, 9.102, 0.701], [9.708, 2.159, 0.494], [9.493, 9.341, 6.97], [0.295, 10.298, 3.383], [9.849, 5.937, 10.547], [2.764, 5.823, 9.821], [5.979, 1.859, 0.629], [0.923, 7.043, 3.67], [8.217, 4.301, 7.763], [5.374, 10.622, 9.98], [4.535, 10.932, 7.196], [0.834, 10.14, 8.798], [3.404, 2.274, 6.063], [3.571, 6.959, 4.135], [7.59, 1.016, 2.698], [3.522, 3.061, 0.572], [10.867, 4.17, 2.381], [5.12, 7.763, 9.903], [0.782, 7.541, 9.286], [0.199, 7.717, 1.058], [7.263, 6.978, 0.514], [9.338, 8.927, 4.638], [8.356, 1.079, 9.337], [3.513, 0.835, 3.457], [3.612, 5.193, 6.106]], "Sr": [[2.098, 0.666, 7.414], [7.206, 6.121, 9.381], [2.975, 4.007, 8.24], [6.35, 7.318, 2.655], [4.189, 9.871, 4.935], [10.471, 5.778, 7.622], [7.794, 10.959, 0.299], [10.194, 1.387, 2.653], [0.13, 1.659, 9.702]]}}, "run_times": ["melt and quench on the learned potential PET-MAD-S 1.6 (with VASP's single points, to correct its pressure), 6 runs (100 to 102 atoms): 6,503 to 7,835 s each on 4 vCPUs (AMD EPYC).", "r²SCAN+rVV10 relaxation in VASP, 6 runs (100 to 102 atoms): 421 to 4,769 s each on 16 vCPUs (AMD EPYC).", "r²SCAN response to a field in VASP, 4 runs (100 atoms): 1,200 to 2,037 s each on 16 vCPUs (AMD EPYC, Intel Xeon).", "r²SCAN+rVV10 force constants in VASP, 4 runs (100 atoms): 625 to 985 s each on 16 vCPUs (AMD EPYC, Intel Xeon).", "r²SCAN+rVV10 elastic constants in VASP, 6 runs (100 to 102 atoms): 1,137 to 3,407 s each on 16 vCPUs (AMD EPYC, Intel Xeon).", "HSE06 levels in VASP, 4 runs (100 atoms): 271 to 438 s each on 16 vCPUs (AMD EPYC).", "r²SCAN optical spectrum in VASP, 4 runs (100 atoms): 853 to 1,077 s each on 16 vCPUs (AMD EPYC)."]}